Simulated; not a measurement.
{"material": "amorphous Al₆₆Ge₂₅Ti₉ oxide", "family": "silicate glasses and oxynitrides", "design": {"base": "Al", "second": "Ti", "second_percent": 9, "third": "Ge", "third_percent": 25, "fourth": null, "fourth_percent": 0, "nitrogen": 0}, "nominal_atomic_percent": {"Al": 24.72, "Ge": 9.36, "O": 62.55, "Ti": 3.37}, "method": "One cell of this glass, which learned potentials quenched from the melt and DFT then relaxed. One cell's values scatter about the glass's. Springs kept the hot anions from pairing. So fast a quench leaves more disorder than a real glass has, and the composition may really crystallise or unmix. VASP then calculated the cells in r²SCAN+rVV10 at one k-point, without spin. A cell counts as relaxed if no force is over 0.15 eV/Å. A learned potential proposes how the ions follow a strain or a field, and directions in which it slides are pinned. That can leave one cell's modulus a fifth too high. The moduli are Voigt's averages, an upper bound. Neighbours are counted within 1.32 times the cation's usual distance to its three nearest anions, and their means are over the cations. The mean bond length averages each kind of bond's median. The formation energy is from the elements' crystals and molecules, whose runs had their own cutoff and k-meshes, with no correction. The electrons' responses are plain r²SCAN's. The spectrum is of independent electrons on a finer mesh, with the empty bands raised by HSE06's shift. Tauc's line is fitted where α is 30,000 to 200,000 per cm, and no gap is given where it ends well below the cells' lowest transitions. The index is at 633 nm, from ε∞ in a finite field, with that spectrum's dispersion.", "check_against_measurements": {"summary": "Against measurements on dense films and bulk glasses of oxides and oxynitrides, this method's mean error, and its root-mean-square error in a change, were: density 1% low and 5% (45 cases); Young's modulus 18% low and 21% (29 cases); index 1% high and 3% (34 cases); dielectric constant κ 3% low and 37% (76 cases); Tauc gap 13% low and 23% (31 cases, and 1 with no value). Over amorphous materials of all sorts, they were 1% high and 2% for 50 bond lengths, and 1% high and 13% for 53 coordination numbers. No formation energy or thermal conductivity was compared.", "properties": {"density": {"bar": "met", "least_change_taken_as_resolved": "12%"}, "Young's modulus": {"bar": "missed, with an error in a change of 21% (23% among films), against a bar of 11% and 64% for predicting no change", "least_change_taken_as_resolved": "26%"}, "refractive index": {"bar": "missed, with an error in a change of 4.1% among films, against a bar of 3.5% and 19% for predicting no change", "least_change_taken_as_resolved": "7%"}, "dielectric constant κ": {"bar": "missed, with an error in a change of 37% (45% among films), against a bar of 15% and 90% for predicting no change", "least_change_taken_as_resolved": "57%"}, "Tauc gap": {"bar": "missed, with an error in a change of 23%, against a bar of 9% and 39% for predicting no change", "least_change_taken_as_resolved": "26%"}, "mean bond length": {"bar": "missed, with an error in a change of 2.7% among films, against a bar of 2% and 22% for predicting no change", "least_change_taken_as_resolved": "4%"}, "mean coordination number": {"bar": "missed, with an error in a change of 13% (15% among films), against a bar of 10% and 69% for predicting no change", "least_change_taken_as_resolved": "17%"}}}, "atoms_in_the_cell": {"Al": 24, "Ge": 9, "O": 62, "Ti": 4}, "density_g_per_cm3": 3.723, "youngs_modulus_gpa": 139.63, "mean_coordination": 4.865, "mean_bond_length_angstrom": 1.846, "formation_energy_ev_per_atom": -2.798, "bulk_modulus_gpa": 116.923, "shear_modulus_gpa": 53.664, "failures": [], "structure_from_the_learned_potential": {"cubic_cell_side_angstrom": 10.351, "positions_angstrom": {"Al": [[9.824, 2.665, 9.459], [2.985, 8.241, 0.539], [5.178, 2.882, 4.404], [8.835, 1.427, 2.653], [6.85, 9.806, 4.212], [8.107, 0.243, 8.473], [1.769, 1.621, 1.455], [3.397, 5.366, 9.686], [2.261, 6.159, 6.788], [5.693, 7.806, 9.185], [5.381, 5.858, 0.852], [4.338, 2.731, 1.171], [0.551, 5.639, 9.358], [0.418, 6.149, 4.059], [8.835, 7.628, 9.324], [5.427, 8.278, 2.178], [4.47, 0.837, 6.339], [6.644, 5.527, 7.928], [3.558, 9.284, 7.878], [5.002, 0.405, 9.866], [10.061, 0.94, 6.448], [1.918, 8.677, 5.62], [7.615, 1.776, 5.552], [1.765, 1.457, 8.803]], "Ge": [[0.658, 8.847, 8.074], [7.375, 9.639, 1.006], [10.165, 7.66, 1.341], [2.942, 3.564, 6.701], [5.569, 7.608, 5.906], [3.982, 5.982, 3.793], [1.181, 0.438, 3.87], [1.683, 4.664, 1.96], [7.642, 5.053, 5.168]], "O": [[10.053, 7.385, 3.002], [0.435, 9.52, 6.46], [9.649, 6.311, 0.225], [4.429, 4.368, 3.944], [3.576, 6.637, 0.526], [0.919, 1.94, 10.301], [1.432, 9.126, 4.008], [2.139, 5.676, 8.483], [6.846, 4.736, 0.983], [4.995, 2.075, 2.774], [1.221, 8.336, 0.545], [6.781, 3.39, 5.127], [1.393, 6.895, 5.398], [6.242, 5.985, 6.122], [3.895, 2.42, 5.7], [7.139, 8.867, 2.645], [0.239, 1.118, 2.481], [8.167, 0.792, 1.215], [5.114, 6.034, 9.013], [9.376, 9.359, 8.736], [4.056, 7.31, 4.985], [5.143, 6.559, 2.619], [4.571, 0.537, 8.088], [6.801, 9.782, 9.457], [6.06, 7.586, 0.599], [2.515, 3.153, 2.01], [9.175, 2.617, 5.934], [1.935, 10.026, 8.684], [2.593, 0.891, 2.947], [1.637, 4.958, 0.272], [3.707, 5.118, 6.549], [2.32, 7.975, 7.371], [8.25, 1.867, 9.111], [1.369, 4.285, 6.233], [0.098, 4.812, 2.686], [6.9, 8.531, 5.381], [0.897, 1.405, 5.225], [4.335, 4.34, 0.497], [5.666, 2.048, 0.051], [8.734, 8.492, 0.611], [2.838, 2.716, 8.213], [8.344, 3.056, 2.945], [7.631, 5.539, 3.483], [5.12, 9.669, 3.742], [3.417, 1.182, 0.592], [2.288, 5.879, 3.154], [8.276, 0.529, 6.753], [8.137, 0.703, 4.118], [7.347, 7.077, 8.614], [4.117, 8.952, 9.619], [10.13, 4.24, 8.551], [5.074, 8.235, 7.466], [9.575, 5.304, 5.145], [8.136, 4.9, 6.942], [5.582, 10.114, 1.171], [8.967, 3.52, 0.457], [5.955, 1.039, 5.39], [0.245, 1.705, 7.945], [6.562, 3.934, 8.643], [3.308, 9.875, 6.111], [0.003, 7.173, 8.391], [3.661, 8.834, 2.007]], "Ti": [[8.457, 4.547, 2.065], [9.858, 4.106, 6.65], [7.11, 3.164, 10.077], [4.267, 0.254, 2.515]]}}, "structure_relaxed_by_dft": {"cubic_cell_side_angstrom": 10.348, "positions_angstrom": {"Al": [[9.813, 2.652, 9.461], [2.978, 8.249, 0.535], [5.184, 2.865, 4.404], [8.831, 1.427, 2.641], [6.882, 9.782, 4.196], [8.097, 0.235, 8.467], [1.769, 1.616, 1.458], [3.389, 5.372, 9.697], [2.254, 6.16, 6.784], [5.705, 7.828, 9.186], [5.381, 5.871, 0.838], [4.337, 2.735, 1.178], [0.552, 5.628, 9.355], [0.407, 6.151, 4.068], [8.845, 7.623, 9.305], [5.431, 8.286, 2.196], [4.47, 0.845, 6.341], [6.636, 5.529, 7.94], [3.559, 9.286, 7.877], [5.001, 0.402, 9.869], [10.055, 0.946, 6.445], [1.922, 8.675, 5.613], [7.612, 1.778, 5.542], [1.759, 1.458, 8.797]], "Ge": [[0.663, 8.839, 8.068], [7.372, 9.614, 0.997], [10.158, 7.652, 1.336], [2.933, 3.568, 6.683], [5.576, 7.615, 5.911], [3.991, 5.972, 3.801], [1.181, 0.445, 3.881], [1.677, 4.662, 1.972], [7.64, 5.053, 5.175]], "O": [[10.049, 7.385, 3.0], [0.439, 9.525, 6.452], [9.649, 6.307, 0.209], [4.447, 4.355, 3.922], [3.571, 6.648, 0.532], [0.923, 1.94, 10.3], [1.434, 9.122, 4.0], [2.141, 5.672, 8.48], [6.841, 4.739, 0.977], [5.003, 2.069, 2.769], [1.214, 8.338, 0.526], [6.778, 3.39, 5.135], [1.386, 6.898, 5.4], [6.243, 5.984, 6.13], [3.884, 2.419, 5.687], [7.167, 8.845, 2.643], [0.241, 1.119, 2.482], [8.172, 0.775, 1.209], [5.118, 6.042, 9.036], [9.369, 9.351, 8.72], [4.06, 7.316, 4.985], [5.138, 6.564, 2.613], [4.577, 0.537, 8.086], [6.787, 9.764, 9.443], [6.064, 7.604, 0.604], [2.514, 3.148, 2.005], [9.174, 2.617, 5.925], [1.945, 10.029, 8.68], [2.598, 0.903, 2.963], [1.636, 4.971, 0.282], [3.706, 5.126, 6.529], [2.323, 7.977, 7.368], [8.237, 1.856, 9.119], [1.358, 4.305, 6.23], [0.09, 4.809, 2.703], [6.919, 8.531, 5.393], [0.908, 1.421, 5.236], [4.328, 4.344, 0.508], [5.66, 2.047, 0.051], [8.737, 8.483, 0.592], [2.831, 2.711, 8.198], [8.322, 3.048, 2.944], [7.623, 5.537, 3.481], [5.15, 9.639, 3.716], [3.424, 1.17, 0.606], [2.287, 5.869, 3.173], [8.266, 0.535, 6.749], [8.147, 0.699, 4.114], [7.344, 7.078, 8.61], [4.119, 8.955, 9.62], [10.131, 4.224, 8.557], [5.072, 8.237, 7.472], [9.558, 5.317, 5.156], [8.131, 4.887, 6.966], [5.59, 10.115, 1.179], [8.959, 3.521, 0.457], [5.943, 1.054, 5.371], [0.232, 1.692, 7.954], [6.541, 3.929, 8.642], [3.315, 9.873, 6.104], [0.004, 7.154, 8.366], [3.652, 8.847, 2.0]], "Ti": [[8.438, 4.545, 2.07], [9.845, 4.109, 6.66], [7.101, 3.166, 10.077], [4.261, 0.248, 2.518]]}}, "run_times": ["melt and quench on the learned potential PET-MAD-S 1.6 (with VASP's single points, to correct its pressure), 6 runs (96 to 99 atoms): 6,180 to 8,028 s each on 4 vCPUs (AMD EPYC).", "r²SCAN+rVV10 relaxation in VASP, 6 runs (96 to 99 atoms): 370 to 1,055 s each on 16 vCPUs (AMD EPYC, Intel Xeon).", "r²SCAN response to a field in VASP, 4 runs (96 to 99 atoms): 960 to 1,598 s each on 16 vCPUs (AMD EPYC, Intel Xeon).", "r²SCAN+rVV10 force constants in VASP, 4 runs (96 to 99 atoms): 955 to 1,182 s each on 16 vCPUs (AMD EPYC, Intel Xeon).", "r²SCAN+rVV10 elastic constants in VASP, 6 runs (96 to 99 atoms): 1,337 to 1,658 s each on 16 vCPUs (AMD EPYC, Intel Xeon).", "HSE06 levels in VASP, 4 runs (96 to 99 atoms): 138 to 175 s each on 16 vCPUs (AMD EPYC, Intel Xeon).", "r²SCAN optical spectrum in VASP, 4 runs (96 to 99 atoms): 481 to 824 s each on 16 vCPUs (AMD EPYC, Intel Xeon)."]}